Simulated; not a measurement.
{"formula": "Y2Ni4AuAs3", "space_group": "P-4m2", "property": "Mössbauer parameters", "of": {"nucleus": "197Au"}, "method": {"name": "r²SCAN", "program": "dft", "known_error": "Those of linear gold(I) were 11 to 38% too small, and those of square-planar gold(III) up to 1.9 mm/s off, most of all where the measured one is near zero."}, "notes": ["Spin–orbit coupling is left out, which can move the gradients at and beside Au. In our tests it moved some heavy elements' by next to nothing, and Bi's in Bi₂Se₃ by over half.", "The line was fitted to shifts from −1.47 to +2.45 mm/s, so one outside that range may be further off."], "structure": {"cell": {"a": 4.069, "c": 9.76}, "sites": [["Y", "2g", 0, 0.5, 0.242], ["Ni", "1a", 0, 0, 0], ["Ni", "1b", 0.5, 0.5, 0], ["Ni", "2g", 0, 0.5, 0.641], ["Au", "1c", 0.5, 0.5, 0.5], ["As", "1d", 0, 0, 0.5], ["As", "2g", 0, 0.5, 0.8721]], "relaxed_in": "r²SCAN", "starting_structure": "a calculated one from the Alexandria database"}, "values": {"sites": {"Au": {"isomer_shift_mm_per_s": null, "quadrupole_splitting_mm_per_s": -0.6, "Vzz_1e21_V_per_m2": -5.62, "asymmetry": 0, "Vzz_axis": "along c"}}}, "ground_state": {"method": "r²SCAN", "program": "dft", "energy_above_hull_meV_per_atom": 87, "magnetic_order": "none"}, "notes_on_the_results": {"notes": ["The parameters are for atoms at rest. Velocities are for the γ ray of 77.3 keV. The splitting has the sign of eQVzz, for the ground level's tabulated quadrupole moment Q of +547 mb (Stone, IAEA, INDC(NDS)-0833, 2021).", "At Au the isomer shift comes out as +3.48 mm/s.", "By Löwdin's projections in the DFT code, Au's d orbitals hold 9.65 electrons, and dxy + dx²−y² − (dxz + dyz)/2 − dz² is +0.02, with z along the axis of Vzz. These counts move charge from anions to cations, so they compare only between sites with like neighbours, and to about 0.03 electron. A positive imbalance makes Vzz more positive, but uneven p orbitals, which aren't counted, often outweigh it.", "The isomer shift is against a source in Pt, from the density at the nucleus by a straight line that is fitted to the measured shifts of 12 sites. It misses those by nearly a fifth of their range, so the shift isn't given as a value."]}, "run_times": {"this_property": ["r²SCAN single point with electric field gradients (10 atoms, 2,352 k-points): 4.6 min on 4 vCPUs (Intel Xeon).", "r²SCAN single point with electric field gradients on a coarser k-mesh as a check (10 atoms, 1,152 k-points): 86 s on 4 vCPUs (Intel Xeon).", "r²SCAN single point (10 atoms, 576 k-points): 42 s on 4 vCPUs (Intel Xeon).", "Together these used 27 vCPU-minutes."]}}